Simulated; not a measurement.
{"formula": "BaMn2P2", "space_group": "I4/mmm", "property": "sound speeds, the Debye temperature, and rough estimates of the thermal conductivity", "method": {"name": "Christoffel's equation for sound, starting from the crystal as relaxed in LDA", "program": "dft", "run_in": "LDA", "by_quantity": ["Debye temperature, longitudinal speed of sound, transverse speed of sound: LDA, from the elastic constants"], "in_general": "The elastic constants, from strained cells in the ground state's own method, give the speeds and the Debye temperature. Cahill's model gives the conductivity of a glass, and Slack's formula a rough one for the crystal, with no scattering calculated and the anharmonicity guessed from Poisson's ratio. In our test on 51 measured crystals, with r²SCAN's elastic constants, Slack's was typically off by a factor of 2.6, either way. The ground state's own program gives the stresses. Our own scripts fit the elastic constants to them, and apply the published formulas."}, "values": {"longitudinal_sound_speed_of_a_polycrystal_in_km/s": 5.29, "shear_sound_speed_of_a_polycrystal_in_km/s": 2.89, "Debye_mean_of_the_sound_speeds_in_km/s": 3.2, "highest_sound_speed_in_any_direction_in_km/s": 5.74, "lowest_sound_speed_in_any_direction_in_km/s": 2.19, "acoustic_impedance_of_a_polycrystal_in_MRayl": 31.5, "Debye_temperature_from_the_elastic_constants_in_K": 368, "least_lattice_thermal_conductivity_at_300_K_by_Cahill's_model_in_W/(m_K)": 0.83, "lattice_thermal_conductivity_at_300_K_by_Slack's_formula_in_W/(m_K)": null}, "structure": {"cell": {"a": 3.737, "c": 12.357}, "sites": [["Ba", "2a", 0, 0, 0], ["Mn", "4d", 0, 0.5, 0.25], ["P", "4e", 0, 0, 0.3461]], "relaxed_in": "LDA", "starting_structure": "a measured one from the Crystallography Open Database"}, "notes_on_the_results": {"notes": ["Sound, from the elastic constants by the DFT code's LDA: in a polycrystal 5.29 km/s lengthwise and 2.89 in shear, from a bulk modulus of 99.9 GPa, a shear modulus of 49.9 GPa and a density of 5.95 g/cm³. Its acoustic impedance is 31.5 MRayl.", "The three waves' speeds in km/s are 5.24, 3.63 and 3.19 along a; 4.43, 3.19 and 3.19 along c. Over all directions they range from 2.19 to 5.74.", "Debye temperature: 368 K, from a mean speed of 3.20 km/s, which is over the single crystal's directions and weights the slowest waves most.", "Cahill's model gives 0.83 W/(m K) at 300 K for the conductivity that its lattice would have as a glass, which is roughly the least that it could have.", "In LDA it is a metal, whose electrons carry and scatter heat, so Slack's estimate is left out."]}, "run_times": {"this_calculation": ["LDA relaxation in a fixed cell for the elastic constants, 5 runs (5 atoms, 18×18×18 k-mesh, spin-polarised): from 32 s (3 steps) to 2.5 min (5 steps) on 16 vCPUs (AMD EPYC), summing to 6.6 min."]}}